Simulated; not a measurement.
{"formula": "RbCaF3", "space_group": "Pm-3m", "property": "the elastic constants, and the bulk, shear and Young's moduli, in HSE06+D3", "method": {"name": "small strains in HSE06, starting from the crystal as relaxed in HSE06+D3", "program": "dft", "run_in": "HSE06+D3", "as_run": ["The DFT code strained the relaxed crystal in HSE06+D3. Its stresses are corrected for a coarse k-mesh by runs of r²SCAN+rVV10."], "in_general": "The crystal is relaxed in HSE06, with D3 dispersion if its ground state is in HSE06+D3 or has layers, chains or molecules, and strained slightly along each independent direction, in its magnetic order. Each cell's atoms are relaxed on a coarse k-mesh, and r²SCAN's change of stress on a fine one corrects for that, except in magnetic, correlated or nearly gapless insulators. The moduli are Hill's means at 0 K. The DFT code relaxes the crystal and each strained cell's atoms, and gives the stresses. Our own scripts combine them and fit the constants."}, "notes": ["The DFT code strained the relaxed crystal in HSE06+D3. Its stresses are corrected for a coarse k-mesh by runs of r²SCAN+rVV10."], "values": {"bulk_modulus_in_HSE06+D3_in_GPa": 55, "shear_modulus_in_HSE06+D3_in_GPa": 30, "Young's_modulus_in_HSE06+D3_in_GPa": 77}, "structure": {"cell": {"a": 4.426}, "sites": [["Rb", "1a", 0, 0, 0], ["Ca", "1b", 0.5, 0.5, 0.5], ["F", "3c", 0, 0.5, 0.5]], "relaxed_in": "HSE06+D3", "starting_structure": "a measured one from the Crystallography Open Database"}, "notes_on_the_results": {"notes": ["Elastic constants in GPa (atoms relaxed under strains of about 1%): C₁₁ = 123, C₁₂ = 21.8, C₄₄ = 21.1.", "A polycrystal, by Hill's mean: bulk modulus 55.4 GPa, shear modulus 30.1 GPa, Young's modulus 76.5 GPa, Poisson's ratio 0.27.", "Held at the hybrid's lattice and not its own, and with its atoms relaxed, r²SCAN+rVV10 gives a bulk modulus of 57.7 GPa and a shear modulus of 30.8 GPa."]}, "run_times": {"this_calculation": ["r²SCAN+rVV10 relaxation in a fixed cell for the elastic constants, 3 runs (5 atoms, 256 k-points, 1 step): 6 to 7 s each on 4 vCPUs (Intel Xeon), summing to 20 s.", "HSE06+D3 relaxation in a fixed cell for the elastic constants, 2 runs (5 atoms, 32 k-points, 1 step): 4 to 5 s each on 16 vCPUs (AMD EPYC).", "r²SCAN+rVV10 single point for the elastic constants, 4 runs (5 atoms): from 3 s (32 k-points) to 5 s (256 k-points) on 4 vCPUs (Intel Xeon), summing to 15 s.", "Together these used 4.7 vCPU-minutes."]}}